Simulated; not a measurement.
{"formula": "ZnGa2GeN4", "space_group": "I-42m", "property": "doping limits", "method": {"name": "r²SCAN supercells of the charged native defects, at one k-point, corrected for their size, and set against HSE06's band edges", "program": "VASP 6.6.1, with our DFT code for the band edges and the permittivity, and pydefect 0.10.1 for the correction", "known_error": "Where two crystals' limits differed by 0.75 eV or more, the one with the lower value had reached the higher measured carrier density in 26 of 26 p-type pairs, mostly against three oxides, and 36 of 47 n-type ones, and in wide gaps the limits can be too hopeful by 0.7 eV or more."}, "notes": ["The limits are from vacancies of Zn, Ga, Ge and N; interstitial Zn, Ga, Ge and N; the antisites N on Zn, N on Ga, N on Ge, Zn on N, Ga on N, Ga on Zn, Ge on N, Ge on Zn, Ge on Ga, Zn on Ga, Zn on Ge and Ga on Ge. Net charges are in brackets, with any spin. With its electrons paired, each is taken at its usual charges, or, if it has none, at growing charges of both signs, up to one that is too great for it, and beyond 4 only as far as its ions' full charges lead. Unpaired electrons are tried where one of those states has a level for them. A listed state needn't be the defect's stable one anywhere in the gap, and at a high charge may include carriers that the host traps beside it. The supercell has 80 atoms, and its images lie 10.0 Å apart. There, at one mean-value k-point, away from Γ, VASP relaxed 153 defect structures with PBEsol, and then, with r²SCAN, each defect's best at each charge that it held. A relaxation stops, often at its first step in the second functional, once it is predicted to gain under 4 meV more in the first or 8 meV in the second, and that gain is counted. One that runs out of steps may have up to 50 meV left. The size correction (after Kumagai and Oba) uses a static permittivity of 9.9 to 10.1 by axis.", "A limit is the Fermi level at which the first of these native defects costs nothing, and says nothing of whether a dopant dissolves or is shallow.", "The remaining notes are on the crystal's structure and ground state.", "The gap in r²SCAN is typically 20 to 30% too narrow, by our tests."], "caution": "Some of these results are doubtful; see the notes after them.", "structure": {"cell": {"a": 4.524, "c": 8.867}, "sites": [["Zn", "2a", 0, 0, 0], ["Ga", "4d", 0, 0.5, 0.25], ["Ge", "2b", 0, 0, 0.5], ["N", "8i", 0.234, 0.234, 0.3748]], "relaxed_in": "r²SCAN", "starting_structure": "a calculated one from the Alexandria database"}, "values": {"host_band_gap_eV": 2.99, "p_type_limit_above_valence_band_eV": 1.76, "n_type_limit_below_conduction_band_eV": 0.28, "growth_for_these_limits": "the one that needs the least gas"}, "ground_state": {"method": "r²SCAN", "program": "our DFT code", "energy_above_hull_meV_per_atom": 6, "magnetic_order": "none"}, "notes_on_the_results": {"notes": ["Aligned by the mean electrostatic potential, HSE06's valence-band top lies 0.61 eV below r²SCAN's, and its conduction-band bottom 0.28 eV above r²SCAN's, whose gap is 2.11 eV with the supercell's settings. The chemical potentials are bounded by the crystal's competing phases, calculated in our DFT code with r²SCAN at 0 K, and by N₂ at 1000 K and 1 bar, with free energies from CODATA and the NIST-JANAF tables. Any lower form of its own formula is ignored. These energies put the crystal 6 meV per atom above its competing phases of other formulas, which is within the functional's error, so it is taken as level with them, which narrows the chemical potentials' range or fixes them.", "p-type limit: 1.76 eV, counted from the valence-band top into the gap. With the Fermi level there, Ga on Zn (+) costs nothing. This is with chemical potentials, counted from the elements at 0 K, of 0.00 eV for Zn, −0.63 eV for Ga, 0.00 eV for Ge and −0.67 eV for N, in equilibrium with elemental Ge, elemental Zn, solid GaN from the Materials Project and solid ZnGeN₂ from the Materials Project. By these energies the crystal can't form from N₂ at 1000 K and 1 bar (−1.03 eV for N), so the growth that needs the least of that gas is taken, whether or not it is the best. For p-type doping it is usually the worst.", "In that growth, with the Fermi level at the valence-band top, the formation energies, in the order in which the donors would pin it, are −1.76 eV for Ga on Zn (+), −1.65 eV for Ge on Ga (+), −2.50 eV for Ge on Zn (2+), −0.16 eV for the N vacancy (3+), 0.05 eV for the N vacancy (2+, spin 1/2), 0.70 eV for Zn on N (3+), 0.70 eV for interstitial Zn (2+), 1.06 eV for interstitial Ga (3+), 0.36 eV for the N vacancy (+), 1.51 eV for Ga on N (4+), 2.15 eV for Ge on N (5+), 1.87 eV for interstitial Ge (4+), 2.59 eV for Ge on N (4+, spin 1/2), 2.53 eV for Ga on N (3+, spin 1/2), 2.75 eV for Ge on N (3+, spin 1), 2.87 eV for interstitial Ge (3+, spin 1/2), 2.98 eV for interstitial N (3+), 2.14 eV for Zn on N (2+, spin 1/2), 2.86 eV for interstitial N (2+, spin 1/2), 2.88 eV for Ge on N (2+, spin 1/2), 3.30 eV for Ga on N (2+), 3.31 eV for interstitial Ga (2+, spin 1/2), 5.79 eV for N on Zn (3+), 4.28 eV for interstitial Ge (2+), 5.85 eV for N on Zn (2+, spin 1/2), 6.04 eV for N on Ga (2+), 3.44 eV for interstitial N (+, spin 1), 3.55 eV for Ge on N (+, spin 1), 3.75 eV for Zn on N (+), 4.49 eV for Ga on N (+, spin 1/2), 5.86 eV for interstitial Ga (+), 6.09 eV for N on Zn (+), 6.10 eV for N on Ge (+) and 6.71 eV for N on Ga (+, spin 1/2). Where a defect costs more at a greater charge, by these energies it never takes that charge with the Fermi level in the gap. Ga on Zn (+) has 4 N at 1.96 Å, where Zn had 4 N at 2.03 Å.", "n-type limit: 0.28 eV, counted from the conduction-band bottom into the gap. With the Fermi level there, Zn on Ga (−) costs nothing. This is in the same growth.", "In that growth, with the Fermi level at the conduction-band bottom, the formation energies, in the order in which the acceptors would pin it, are −0.28 eV for Zn on Ga (−), −0.23 eV for Ga on Ge (−), 0.61 eV for Zn on Ge (2−), 2.10 eV for the Zn vacancy (2−), 3.68 eV for the Ga vacancy (3−), 6.58 eV for the Ge vacancy (4−), 1.94 eV for Zn on Ge (−, spin 1/2), 5.83 eV for the N vacancy (3−), 6.17 eV for the Ge vacancy (3−, spin 1/2), 4.32 eV for the Ga vacancy (2−, spin 1/2), 7.75 eV for interstitial N (3−), 8.45 eV for N on Zn (3−), 8.71 eV for Zn on N (3−), 2.94 eV for the N vacancy (−), 9.77 eV for N on Ge (3−), 6.54 eV for Ga on N (2−), 6.88 eV for Zn on N (2−, spin 1/2), 6.97 eV for interstitial N (2−, spin 1/2), 7.54 eV for N on Zn (2−, spin 1/2), 4.09 eV for Ge on N (−), 8.32 eV for N on Ge (2−, spin 1/2), 8.34 eV for N on Ga (2−), 4.20 eV for the Zn vacancy (−, spin 1/2), 5.33 eV for interstitial N (−), 6.06 eV for Ga on N (−, spin 1/2), 6.13 eV for Zn on N (−), 7.46 eV for N on Zn (−), 7.63 eV for N on Ga (−, spin 1/2) and 7.94 eV for N on Ge (−). Where a defect costs more at a greater charge, by these energies it never takes that charge with the Fermi level in the gap. Zn on Ga (−) has 4 N at 2.01 Å, where Ga had 4 N at 1.95 Å.", "HSE06 often falls short in a gap this wide. DD-RSH-CAM, a hybrid whose exact exchange follows the crystal's screening in r²SCAN, puts the band edges 3.4 eV apart, by our DFT code and without spin–orbit coupling. With its edges in place of HSE06's, the same defects would give a p-type limit of 2.16 eV and an n-type limit of 0.32 eV. In our tests on four oxides and nitrides, published n-type limits lay within about 0.2 eV of DD-RSH-CAM's, and three p-type ones between the two hybrids'.", "N on Ga (4+), N on Ga (3+), N on Ge (3+), N on Ge (2+), Zn on N (5+), Zn on N (4+), Ga on N (6+), Ga on N (5+), Ge on N (7+) and Ge on N (6+) are left out, since each doesn't hold that charge here, and takes electrons from the valence band or from distant atoms. The N vacancy (2−), N on Zn (5−), N on Zn (4−), N on Ga (4−), N on Ga (3−), N on Ge (5−), N on Ge (4−), Ga on N (4−), Ga on N (3−), Ga on Zn (−), Ga on Ge (3−), Ga on Ge (2−), Ge on N (3−), Ge on N (2−) and Ge on Ga (−) are left out, since each doesn't hold that charge here, and gives electrons to the conduction band or to distant atoms. Whether a defect holds a charge was tested only in PBEsol or r²SCAN, so a state that is left out might be held with the Fermi level between r²SCAN's band edge and HSE06's. A hole or an electron in a wide orbital that is made of a band's own states is taken to move with that band's edge from r²SCAN to HSE06. The formation energies above include that change, which is 0.56 eV for the N vacancy (3−), 0.61 eV for the Zn vacancy (−, spin 1/2) and 0.56 eV for Zn on N (3−)."]}, "run_times": {"this_property": ["Our DFT code, r²SCAN single point (8 atoms, 5×5×5 k-mesh): 7 s on 4 vCPUs (AMD EPYC).", "Our DFT code, HSE06 single point (8 atoms, 5×5×5 k-mesh): 13 s on 16 vCPUs (AMD EPYC).", "Our DFT code, r²SCAN single point with band energies (8 atoms, 245 k-points, bands at 4 k-points): 8 s on 4 vCPUs (AMD EPYC).", "Our DFT code, r²SCAN DFPT Γ-point phonons, permittivity and Born charges with their ground state (8 atoms, 147 k-points, further k-points of its own for the field's response): 83 s on 4 vCPUs (Intel Xeon Platinum 8488C).", "pydefect, finite-size charge corrections, 221 runs: 2 to 4 s each on 4 vCPUs, summing to 8.9 min.", "Our DFT code, r²SCAN DFPT permittivity and Born charges with their ground state (8 atoms, 147 k-points, further k-points of its own for the field's response): 20 s on 4 vCPUs (AMD EPYC).", "Our DFT code, RPA@r²SCAN dielectric matrix at one q-point with its ground state (8 atoms, 9 k-points, 815 empty bands, 150 eV screening cutoff): 16 s on 4 vCPUs (AMD EPYC).", "Our DFT code, DD-RSH-CAM single point (8 atoms, 5×5×5 k-mesh): 13 s on 16 vCPUs (AMD EPYC).", "Its runs, timed or not, include those on the perfect crystal, and any on an element, but not those behind its hull of competing phases."]}}